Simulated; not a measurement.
{"formula": "Mn2Fe3Ga3", "space_group": "Pmmm", "property": "surface energy and work function", "of": {"face": "(0 1 0)", "terminations": ["Fe2Ga2, with Mn2FeGa at 1.82 Å beneath it as cut", "Mn2FeGa, with Fe2Ga2 at 1.82 Å beneath it as cut"]}, "method": {"name": "r²SCAN on a slab", "program": "dft", "known_error": "In our r²SCAN tests on four faces of Fe and Ni, work functions were 0.25 to 1.0 eV too low, and Fe's mean surface energy matched measurement; other magnets' are untested."}, "notes": ["The slab was started in the crystal's magnetic order, and no other was tried at the face.", "The surface stress is rough: in our test on one face of a metal, it went from 0.8 to 1.9 N/m with the mesh and the thickness.", "The moments are sizes, for each element's outermost atoms, however deep those lie. Each is within a sphere whose radius is about 0.4 of its atom's shortest bond, so a change in that bond at the face changes the value by that alone.", "The cut breaks 14.0 Fe–Ga (2.58 to 2.59 Å), 14.0 Mn–Fe (2.64 to 2.65 Å), 14.0 Mn–Ga (2.59 Å), 7.0 Fe–Fe (2.59 Å) and 7.0 Ga–Ga (2.72 Å) bonds per nm², for the two new faces together.", "The slab's two sides differ, so its energy and stress are their means, and any pair of numbers is in the order of the terminations.", "The slab is bare and stoichiometric. A learned potential (PET-OMat) chose its cut and starting positions, from which r²SCAN relaxed it, with its middle held. A reconstruction may have been missed, and no other thickness was tried.", "The remaining notes are on the crystal's structure and ground state.", "r²SCAN puts the magnetic metals Cr, Fe and Co too low in energy beside many of their compounds, so one that has been made can seem unstable, most of all where that element is among its competing phases.", "r²SCAN can give a metal moments that are too large, or that the real one lacks, and can choose the wrong order."], "values": {"mean_surface_energy_J_per_m2": 1.67, "work_function_eV": [4.48, 4.3], "mean_tensile_surface_stress_averaged_over_directions_N_per_m": 2.1, "outer_atoms_move_out_from_slab_middle_A": [{"Fe": {"least": -0.14, "greatest": 0.01}, "Ga": 0.13}, {"Mn": 0.08, "Fe": -0.11, "Ga": 0.17}], "moment_within_spheres_of_topmost_atoms_μB": [{"Fe": 2.88, "Mn": 3.26}, {"Fe": 2.93, "Mn": 3.83}], "their_moment_within_spheres_in_the_crystal_μB": [{"Fe": 2.58, "Mn": 3.15}, {"Fe": 2.7, "Mn": 3.15}]}, "structure": {"cell": {"a": 3.697, "b": 3.632, "c": 7.712}, "sites": [["Mn", "2q", 0, 0, 0.2509], ["Fe", "1b", 0.5, 0, 0], ["Fe", "1e", 0, 0.5, 0], ["Fe", "1g", 0, 0.5, 0.5], ["Ga", "1d", 0.5, 0, 0.5], ["Ga", "2t", 0.5, 0.5, 0.2375]], "relaxed_in": "r²SCAN", "starting_structure": "a calculated one from the Alexandria database", "slab": {"atoms": 24, "thickness_A": 10.9, "surface_cell": {"a": 3.7, "b": 7.71, "gamma": 90.0}}}, "ground_state": {"method": "r²SCAN", "program": "dft", "energy_above_hull_meV_per_atom": 47, "magnetic_order": "ferromagnetic"}, "run_times": {"this_property": ["The learned potential PET-OMat, first guess at the structure, which DFT may not use (8 atoms): 7 s on 4 vCPUs (AMD EPYC).", "The learned potential PET-OMat, screening and relaxations of candidate slabs, 3 runs (at most 96 atoms): from 19 s (1 face) to 2.7 min (12 faces) on 16 vCPUs, summing to 3.5 min.", "r²SCAN relaxation in a fixed cell, 3 runs (spin-polarised, cell with vacuum): from 44 s (16 atoms, 100 k-points, 4 steps) to 70 s (24 atoms, 50 k-points, 5 steps) on 16 vCPUs (AMD EPYC), summing to 2.9 min.", "r²SCAN single point, 6 runs (spin-polarised): from 16 s (8 atoms, 2,160 k-points) to 94 s (24 atoms, 120 k-points, cell with vacuum) on 16 vCPUs (AMD EPYC), summing to 4.8 min.", "Together these used 3.0 vCPU-hours.", "These runs were for 3 cuts of its faces together."]}}